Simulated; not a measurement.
{"formula": "Tl2CeP2S7", "space_group": "P2_1/c", "property": "relaxed structure and ground state", "method": {"name": "MS2", "program": "VASP 6.6.1", "in_general": "The crystal is relaxed with density functional theory in VASP, a plane-wave PAW code, using MS2, a meta-GGA functional, with spin. DFT starts from a learned potential's guess (PET-MAD or PET-OMat) where that lies near the starting structure, and from the starting structure too where the guess goes far. A few collinear magnetic orders are tried wherever a moment survives, and the relaxation keeps the starting symmetry unless such an order lowers it. All this is at 0 K, for perfectly ordered crystals, without zero-point energy, spin–orbit coupling, a Hubbard U or long-range dispersion forces. VASP gives the energies, forces and stresses, and our own optimiser moves the atoms and the cell, with the stress corrected for the finite cutoff. In our tests, runs on one structure settled in states up to 0.17 eV per atom apart, and volumes were up to 8% too small.", "caveats": ["Spin–orbit coupling, which is left out, may narrow this gap. In our tests on 202 insulators with thallium, pooled over methods from PBE and r²SCAN to hybrids and G₀W₀, it took 0.15 eV off the gap in the median, and up to 1.0."]}, "notes": ["Ce's 4f electrons are in the valence. Functionals often place such levels poorly, and we haven't tested MS2 on them."], "caution": "Some of these results are doubtful; see the notes after them.", "structure": {"cell": {"a": 9.468, "b": 6.77, "c": 20.741, "beta": 108.74}, "sites": [["Tl", "4e", 0.1937, 0.0211, 0.3239], ["Tl", "4e", 0.2415, 0.5267, 0.4922], ["Ce", "4e", 0.337, 0.0345, 0.6525], ["P", "4e", 0.0278, 0.0084, 0.453], ["P", "4e", 0.4375, 0.5085, 0.3337], ["S", "4e", 0.0534, 0.2417, 0.5995], ["S", "4e", 0.0831, 0.7438, 0.0989], ["S", "4e", 0.228, 0.0101, 0.7672], ["S", "4e", 0.2512, 0.0282, 0.4849], ["S", "4e", 0.415, 0.0613, 0.2185], ["S", "4e", 0.458, 0.7385, 0.3994], ["S", "4e", 0.4883, 0.2393, 0.8928]], "relaxed_in": "MS2", "starting_structure": "a measured one from the Crystallography Open Database", "before_relaxation": {"space_group": "P2_1/c", "cell": {"a": 9.27, "b": 6.675, "c": 20.486, "beta": 108.41}, "sites": [["Tl", "4e", 0.1752, 0.008, 0.313], ["Tl", "4e", 0.2458, 0.5123, 0.4899], ["Ce", "4e", 0.3383, 0.0226, 0.6518], ["P", "4e", 0.0329, 0.0063, 0.4533], ["P", "4e", 0.4324, 0.5118, 0.3349], ["S", "4e", 0.0519, 0.2447, 0.6005], ["S", "4e", 0.0733, 0.7485, 0.0998], ["S", "4e", 0.2194, 0.0004, 0.7659], ["S", "4e", 0.2609, 0.0204, 0.4885], ["S", "4e", 0.4106, 0.0529, 0.2159], ["S", "4e", 0.4497, 0.7477, 0.3991], ["S", "4e", 0.4736, 0.238, 0.8943]]}}, "values": {"volume_Å3_per_atom": 26.23, "density_g_per_cm3": 4.41, "formation_energy_eV_per_atom": -0.821, "band_gap_eV": 1.02, "least_direct_gap_eV": 1.02, "magnetic_order": "antiferromagnetic", "net_spin_moment_μB_per_formula_unit": 0.0, "largest_atomic_spin_moment_μB": 0.99}, "measured": ["Measured at 175 K: a = 9.270 Å, b = 6.675 Å, c = 20.486 Å and β = 108.41° (McGuire et al., Chemistry of Materials, 2005; COD 4000520). The relaxed volume is 4.7% larger. In the measured cell, the relaxed fractional coordinates put every atom within 0.25 Å of its measured place."], "notes_on_the_results": {"notes": ["Relaxed Tl₂CeP₂S₇: space group P2_1/c, 48 atoms in the primitive cell, 26.23 Å³ per atom, 4.41 g/cm³", "Neighbours: Tl1 has 6 S at 3.14 to 3.68 Å [3 more S at 3.79 to 3.84 Å]. Tl2 has 9 S at 3.22 to 3.80 Å [1 more S at 4.01 Å]. Ce has 8 S at 2.89 to 3.31 Å. P1 has 3 S (1 at 2.01, 1 at 2.02 and 1 at 2.03 Å) and 1 P at 2.18 Å. P2 has 4 S (1 at 2.02, 2 at 2.04 and 1 at 2.05 Å). S1 has 1 P at 2.03 Å, 1 Ce at 2.91 Å and 3 Tl (1 at 3.23, 1 at 3.68 and 1 at 3.80 Å). S2 and S7 have 1 P at 2.02 to 2.04 Å, 1 Ce at 2.93 to 2.97 Å and 2 Tl at 3.15 to 3.60 Å. S3 has 1 P at 2.02 Å, 1 Ce at 2.89 Å and 1 Tl at 3.44 Å. S4 has 1 P at 2.01 Å, 3 Tl (1 at 3.21, 1 at 3.38 and 1 at 3.40 Å) and 1 Ce at 3.31 Å. S5 has 1 P at 2.05 Å, 2 Ce at 3.01 and 3.04 Å and 1 Tl at 3.49 Å. S6 has 1 P at 2.04 Å, 1 Ce at 2.94 Å and 3 Tl (1 at 3.14, 1 at 3.50 and 1 at 3.54 Å). The shortest Ce–P distance is 3.46 Å and Tl–P 3.51 Å.", "Formation energy: −0.821 eV per atom, from hcp Tl (space group P6_3/mmc), fcc Ce (space group Fm-3m), black P (space group Cmce; measured enthalpies usually start from red P or else from white P, which lies higher) and orthorhombic S₈ (space group Fddd).", "Magnetism: undecided, since the states that were compared may fill their orbitals differently. The results here are for the one that ends lowest, which is antiferromagnetic, with no net moment. Spins are parallel out to 6.77 Å, and opposed in all of the Ce–Ce pairs at 7.42 Å and in all at 7.89 Å. The spins form (001) layers 3.8 to 6.0 Å apart, two up and two down. The moments within atomic spheres, whose radii are about 0.4 of each atom's shortest bond and so grow with it, are Ce ±0.99 μB. A doubled cell would be over our limit of 80 atoms, so spins that are one cell apart were parallel in every start.", "This is the lowest state found from four collinear starts. On the structure to which parallel spins first relaxed, rougher runs with fewer k-points give the states these energies in meV per Ce, by the share of Ce–Ce pairs that are opposed: this order (none at 5.41 Å and all at 7.47 Å), −1.1; parallel, 0; all at 5.41 Å and all at 7.47 Å, +0.6; no moments, +696. With each relaxed and with the full k-points, this state lies 11.8 meV per Ce below parallel spins. In the list, the state at +696 is a metal.", "This order ends lower than in the list, after a relaxation that shifts atoms by up to 0.04 Å.", "In our runs on such 4f spins, the parallel order and the best opposed one mostly lie within a few meV, so a difference this large probably comes from another filling of the 4f orbitals. It isn't counted as a coupling of the spins, and the order is in doubt.", "Band gap (MS2): 1.02 eV, direct, at the zone-boundary point k = (0.5, 0, −0.5). The valence bands are as high at a point near k = (0, 0.33, 0.33), to within 0.01 eV. Spin–orbit coupling, which is left out, may narrow this gap. In our tests on 202 insulators with thallium, pooled over methods from PBE and r²SCAN to hybrids and G₀W₀, it took 0.15 eV off the gap in the median, and up to 1.0. Here k is in the reciprocal axes of the conventional cell."], "on_the_method": {"caveats": ["In our runs on such 4f spins, the parallel order and the best opposed one mostly lie within a few meV, so a difference this large probably comes from another filling of the 4f orbitals. It isn't counted as a coupling of the spins, and the order is in doubt."]}}, "run_times": {"this_calculation": ["The learned potential PET-MAD, first guess at the structure, which DFT may not use (48 atoms): 18 s on 4 vCPUs (AMD EPYC).", "VASP, MS2 single point, 4 runs (48 atoms, 6 k-points, spin-polarised, light settings): 32 to 65 min each on 16 vCPUs, summing to 3.1 h.", "VASP, MS2 single point (48 atoms, 6 k-points, light settings): 42 min on 4 vCPUs (AMD EPYC).", "The learned potential PET-OMat, finite-difference Hessian to precondition DFT's relaxation, 3 runs (48 atoms): 17 to 20 s each on 4 vCPUs (AMD EPYC), summing to 55 s.", "VASP, MS2 relaxation, 4 runs (48 atoms, spin-polarised): from 58 min (18 k-points, 3 steps) to 6.9 h (8 k-points, 10 steps) on 32 vCPUs, summing to 14 h.", "VASP, MS2 single point with band energies (48 atoms, 18 k-points, bands at 86 k-points, spin-polarised): 5.3 h on 32 vCPUs (AMD EPYC).", "Together these used 667 vCPU-hours."]}}